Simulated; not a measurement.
{"formula": "TlF", "space_group": "Pbcm", "property": "one free layer's structure and bands, and the energy to peel it off the crystal", "method": {"name": "r²SCAN+rVV10, with HSE06 for the gap that is marked so", "program": "dft", "known_error": "In our tests its exfoliation energies lay within the wide scatter of measurements for three crystals and 35% under the one measurement for a fourth, the gaps of 11 monolayers were on average a fifth narrower than tunnelling spectra give on a substrate (which itself narrows them), and the ionisation energies of three dichalcogenides were within 0.15 eV of the usual values on a substrate, so that with the narrow gaps their affinities came out 0.4 to 0.6 eV too large, while wide-gap BN's ionisation energy was 1.5 eV too small. Those tests were all without HSE06."}, "notes": ["The layer's other figures leave out spin–orbit coupling.", "The layer was relaxed with about 14 Å of vacuum between its images, keeping its symmetry, and wasn't tested for distortions or unstable vibrations. Its cell is converged to about 0.3% by its stress, with any steps made between relaxations in fixed cells.", "The space group and the ground state are the bulk crystal's, as are the sizes of the errors in the later notes, though their warnings about the method hold for the layer too.", "The remaining notes are on the crystal's structure and ground state.", "Without spin–orbit coupling, the gap in r²SCAN+rVV10 of a halide of Tl or Pb is typically about 10% too narrow.", "With spin–orbit coupling a gap in r²SCAN+rVV10 is usually too narrow, so it needn't be nearer the real one than the gap without."], "caution": "Some of these results are doubtful; see the notes after them.", "values": {"exfoliation_energy_meV_per_Å2": 20.8, "exfoliation_energy_meV_per_atom": 70, "layer_band_gap_eV": 3.98, "layer_gap_is_direct": null, "layer_least_direct_gap_eV": 4.04, "layer_least_direct_gap_at": "X", "layer_band_gap_hse06_eV": 4.48, "layer_band_gap_with_spin_orbit_eV": 3.81, "layer_ionisation_energy_eV": 6.11, "layer_electron_affinity_eV": 2.13, "layer_magnetic_order": "none", "layer_thickness_between_outermost_nuclei_Å": 3.2, "layer_strain_when_freed_percent": {"least": -4.4, "greatest": 2.5}, "layer_spacing_in_the_crystal_Å": 6.05, "shortest_contact_between_layers_Å": 3.66}, "structure": {"free_layer": {"layer_group_in_its_standard_setting": "p4/nmm", "cell": {"a": 3.64, "b": 3.64, "gamma": 90.0}, "columns": ["element", "x", "y", "height_Å"], "atoms": [["Tl", 0.0, 0.0, -1.599], ["Tl", 0.5, 0.5, 1.599], ["F", 0.5, 0.5, -0.812], ["F", 0.0, 0.0, 0.812]], "relaxed_in": "r²SCAN+rVV10"}, "bulk_crystal": {"cell": {"a": 6.051, "b": 5.384, "c": 5.022}, "sites": [["Tl", "4d", 0.2384, 0.0132, 0.25], ["F", "4d", 0.3637, 0.5689, 0.25]], "relaxed_in": "r²SCAN+rVV10", "starting_structure": "a measured one from the Crystallography Open Database"}}, "ground_state": {"method": "r²SCAN+rVV10", "program": "dft", "energy_above_hull_meV_per_atom": 0, "magnetic_order": "none"}, "notes_on_the_results": {"notes": ["The layer's gap comes out indirect, with its valence top at a point 0.7 of the way from Γ to M and its conduction bottom at X, but by under 0.1 eV, too little for the method to settle.", "In HSE06, by the DFT code, at the same positions and without spin–orbit coupling, the layer's gap is 4.48 eV, indirect by 0.10 eV. The crystal's gap in HSE06 is 3.58 eV.", "In the DFT code's r²SCAN+rVV10, the layer's gap is 3.81 eV with spin–orbit coupling and 3.98 eV without.", "The shortest contact between the crystal's layers is Tl–F, which may be partly a chemical bond, unlike those in the van der Waals crystals of our tests."]}, "run_times": {"this_property": ["r²SCAN+rVV10 single point, 8 runs: from 6 s to 10 s (both of those: 8 atoms, 5×5×5 k-mesh) on 4 vCPUs (AMD EPYC), summing to 65 s.", "r²SCAN+rVV10 relaxation in a fixed cell, 9 runs (8 atoms, 25 k-points, cell with vacuum): from 10 s to 16 s (both of those: 5 steps) on 4 vCPUs (AMD EPYC), summing to 1.9 min.", "r²SCAN+rVV10 single point with band energies, 12 runs (4 atoms, 49 k-points, cell with vacuum): from 5 s to 11 s (both of those: bands at 7 k-points) on 4 vCPUs (AMD EPYC), summing to 92 s.", "HSE06 single point with band energies, 2 runs (36 k-points): 10 s (4 atoms, bands at 2 k-points) and 15 s (8 atoms, bands at 4 k-points) on 16 vCPUs (AMD EPYC).", "r²SCAN+rVV10+SOC single point with band energies (4 atoms, 32 k-points, bands at 12 k-points, cell with vacuum): 12 s on 4 vCPUs (AMD EPYC).", "r²SCAN+rVV10+SOC single point with band energies (4 atoms, 32 k-points, with a search for the band edges over many further k-points, cell with vacuum): 5 s on 16 vCPUs (AMD EPYC).", "Together these used 27 vCPU-minutes."]}}